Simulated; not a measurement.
{"formula": "Mg2Co3Zn", "space_group": "R-3m", "property": "optical response and colour of a metal", "method": {"name": "r²SCAN", "program": "dft", "known_error": "In our tests on 21 metals, its reflectance near 633 nm missed the measured one by 4 percentage points in the median, but by 19 to 28 in copper, TiN and AuAl₂, and in an earlier test by 38 in VN."}, "notes": ["The spectrum is that of independent particles, without local fields or spin–orbit coupling. The free electrons' damping isn't calculated, but taken as 0.1 eV. The transitions between bands are smeared by 0.1 eV, and their lifetimes, which would smooth peaks and dips, are left out.", "A reflectance is a flat surface's at normal incidence, and the colour is that of its mirror reflection in daylight. They and ε are means over polarisations. The film is free-standing and has that mean ε, and the sunlight is AM1.5G. The sphere is far smaller than the wavelength, and a value for a range is a mean over photon energy.", "These are the figures of the magnetic order that is given, and can change much with that order. The plasma energy and colour can be far off if the moments are false.", "The lowest plasmon is taken as the first energy at which ε₁ rises through zero with an ε₂ under 2, or under 5 if that zero is sharp. The strongest peak of energy loss can lie far higher. Over 8 eV ε₁ often grazes zero, so the plasmon can be many eV wide, and another zero could have counted. Its energy hasn't been tested against measurement.", "The remaining notes are on the crystal's structure and ground state.", "r²SCAN can give a metal moments that are too large, or that the real one lacks, and can choose the wrong order."], "values": {"unscreened_plasma_energy_of_free_electrons_eV": 5.05, "least_unscreened_plasma_energy_over_polarisations_eV": 4.97, "polarisation_of_plasmon_and_onset": "none, as they are those of the mean ε", "lowest_plasmon_eV": 13.45, "interband_onset_eV": null, "reflectance_percent": {"450 nm": 55, "550 nm": 55, "633 nm": 61, "650 nm": 61}, "permittivity_at_633_nm": {"ε1": -6.3, "ε2": 18}, "interband_ε2": {"0.5 eV": 54, "0.75 eV": 57, "1 eV": 42, "1.25 eV": 24, "1.5 eV": 18, "2 eV": 17, "3 eV": 10, "5 eV": 6.3}, "plasmonic_quality_−ε1/ε2_at_633_nm": 0.36, "colour_CIELAB": {"L*": 80, "a*": 4, "b*": 2, "C*": 5}, "sunlight_absorbed_by_an_opaque_piece_percent": 35, "daylight_through_a_10_nm_film_percent": 29, "width_of_hyperbolic_range_eV": 0.0, "absorption_of_a_small_sphere_in_water_um2_per_um3": {"400 to 700 nm": 20, "700 to 1350 nm": 5.0}, "mean_interband_ε2_from_800_to_2500_nm": 39}, "structure": {"cell": {"a": 4.837, "c": 12.286}, "sites": [["Mg", "6c", 0, 0, 0.3792], ["Co", "9d", 0.5, 0, 0.5], ["Zn", "3a", 0, 0, 0]], "relaxed_in": "r²SCAN", "starting_structure": "a calculated one from the Alexandria database"}, "ground_state": {"method": "r²SCAN", "program": "dft", "energy_above_hull_meV_per_atom": 0, "magnetic_order": "ferromagnetic"}, "notes_on_the_results": {"notes": ["The free electrons' plasma energy is 5.05 eV (5.0 across c and 5.2 along c). With the transitions between bands, the lowest plasmon lies at 13.45 eV, where the mean ε₁ rises through zero and ε₂, with the free electrons' part, is 1.0.", "The mean ε₂ of the transitions between bands is already over 1 at 0.3 eV, the lowest energy that is looked at, so no onset is given. A clear window, in which it stays under 1 just above the plasmon, is looked for only where the plasmon lies under 5 eV.", "The absorption of a small sphere of it in water has no strong, clear peak between 0.5 and 5 eV, but rises to 84 μm² per μm³ by 5 eV. The sphere's plasmon needs ε₁ near −3.5 and a small ε₂.", "From 1.39 eV to 1.70 eV, ε₁ is negative for one polarisation and positive for another. But to count as hyperbolic it has to be larger in size than ε₂ in both, and no such range is 0.05 eV wide. Within that stretch it comes nearest at 1.52 eV, where ε is −18 + 17i across c and 5.5 + 21i along c."]}, "run_times": {"this_property": ["r²SCAN single point with independent-particle optics (6 atoms, 1,200 k-points, 87 bands, k·p interpolation between the k-points, spin-polarised): 2.5 min on 4 vCPUs (AMD EPYC)."]}}